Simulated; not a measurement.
{"formula": "AcSnRuO6", "space_group": "P-31c", "property": "Mössbauer parameters", "of": {"nucleus": "119Sn"}, "method": {"name": "r²SCAN", "program": "dft", "known_error": "In our tests its isomer shifts missed 27 measured ones by 0.12 mm/s on average, and its splittings were typically a quarter off, and too large for tin(II)."}, "notes": ["The parameters are for atoms at rest. Velocities are for the γ ray of 23.87 keV. The splitting has the sign of eQVzz, for the excited level's tabulated quadrupole moment Q of −132 mb (Stone, IAEA, INDC(NDS)-0833, 2021).", "The hyperfine field rests on the calculated magnetic order, leaves out its orbital and dipolar parts, and isn't given as a value. At Sb in Pd₂MnSb it was 15% too large (Phys. Rev. C 13, OSTI 7362589).", "The isomer shift is against CaSnO₃ or SnO₂, from the density at the nucleus by a straight line that is fitted to the measured shifts of 27 sites. How well it ranks similar crystals hasn't been tested.", "Spin–orbit coupling is left out, which can move the gradients at and beside Sn. In our tests it moved some heavy elements' by next to nothing, and Bi's in Bi₂Se₃ by over half.", "The gradients are those of the magnetic state, whose order, uneven filling of the orbitals or slight distortion can give a site a gradient or an asymmetry that the structure's symmetry forbids.", "The remaining notes are on the crystal's structure and ground state.", "The magnetic orders were compared without spin–orbit coupling, which is strong on Ru, and can change which is lowest.", "r²SCAN can choose the wrong magnetic order, or give one to a crystal that really has none."], "caution": "The crystal's structure or ground state is in some doubt; see the notes after the results.", "values": {"sites": {"Sn": {"isomer_shift_mm_per_s": 0.26, "quadrupole_splitting_mm_per_s": -0.34, "Vzz_1e21_V_per_m2": 4.05, "asymmetry": 0.06, "Vzz_axis": "along c", "contact_hyperfine_field_T": null}}}, "structure": {"cell": {"a": 5.326, "c": 10.699}, "sites": [["Ac", "2b", 0, 0, 0], ["Sn", "2c", "1/3", "2/3", 0.25], ["Ru", "2d", "2/3", "1/3", 0.25], ["O", "12i", 0.0153, 0.3817, 0.6464]], "relaxed_in": "r²SCAN", "starting_structure": "a calculated one from the Alexandria database"}, "ground_state": {"method": "r²SCAN", "program": "dft", "energy_above_hull_meV_per_atom": 0, "magnetic_order": "antiferromagnetic"}, "notes_on_the_results": {"notes": ["At Sn the calculation gives a contact hyperfine field of size 9.9 T.", "By Löwdin's projections, Sn's valence shell holds 0.83 s and 1.46 p electrons, of which the p orbital along the axis of Vzz holds 0.47 electrons, and the two across it 0.50 each on average. These counts move charge from anions to cations, so they compare only between sites with like neighbours, and to about 0.03 electron. In our tests an imbalance of under 0.2 electron followed the gradient poorly. In a few test crystals an s electron was worth about +3.6 mm/s of shift, and a p electron −0.4.", "The remaining notes are on the crystal's structure and ground state.", "Without a U, the gap in r²SCAN of a compound with moments on an open d shell can be several times too narrow."]}, "run_times": {"this_property": ["r²SCAN single point with electric field gradients (36 atoms, 96 k-points, spin-polarised): 2.0 min on 16 vCPUs (Intel Xeon).", "r²SCAN single point (36 atoms, 96 k-points, spin-polarised): 3.5 min on 16 vCPUs (Intel Xeon).", "Together these used 89 vCPU-minutes."]}}